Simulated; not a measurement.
{"formula": "Cs3RbF", "space_group": "P2_1/c", "property": "Bader charges", "method": {"name": "r²SCAN+rVV10, with Bader's analysis of the density", "program": "our DFT code", "known_error": "In our tests on over 100 crystals, our DFT code's and VASP's mean charges of an element differed by 0.01 e in the median, and by about 0.3 e at most, in perchlorates, where our DFT code's match a calculation with all the electrons."}, "notes": ["Sites are numbered by element in the order of the structure's list, and are given only where an element's atoms differ by 0.05 e or more.", "A Bader charge is not an oxidation state: in a salt it's usually smaller, and in an alloy it also counts how the atoms share the space.", "Our own script averages the atoms' charges, and gives any maximum of the density on a bond between two like atoms of a non-metal or metalloid to those atoms.", "Electrons between the atoms, as in an electride, count as an atom's unless the density has a maximum there."], "structure": {"cell": {"a": 9.154, "b": 10.514, "c": 17.306, "beta": 98.4}, "sites": [["Cs", "4e", 0.1048, 0.1042, 0.0988], ["Cs", "4e", 0.1104, 0.6647, 0.1148], ["Cs", "4e", 0.3197, 0.1226, 0.8746], ["Rb", "4e", 0.3978, 0.6159, 0.8712], ["F", "4e", 0.0553, 0.123, 0.9346]], "relaxed_in": "r²SCAN+rVV10", "starting_structure": "a calculated one from the Alexandria database"}, "values": {"mean_charges_e": {"Cs": 0.53, "Rb": -0.68, "F": -0.9}, "charges_of_unlike_sites_e": {"Cs1": 0.64, "Cs2": 0.48, "Cs3": 0.46}, "mean_basin_volumes_Å3": {"Cs": 74.9, "Rb": 165.1, "F": 21.5}}, "ground_state": {"method": "r²SCAN+rVV10", "program": "our DFT code", "energy_above_hull_meV_per_atom": 41, "magnetic_order": "none"}, "run_times": {"this_property": ["Our DFT code, r²SCAN+rVV10 single point with Bader charges (20 atoms, 75 k-points): 28 s on 16 vCPUs (AMD EPYC)."]}}